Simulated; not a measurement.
{"formula": "NbRhPt14", "space_group": "P4/mmm", "property": "Bader charges", "method": {"name": "r²SCAN, with Bader's analysis of the density", "program": "our DFT code", "known_error": "In our tests on over 100 crystals, our DFT code's and VASP's mean charges of an element differed by 0.01 e in the median, and by about 0.3 e at most, in perchlorates, where our DFT code's match a calculation with all the electrons."}, "notes": ["Sites are numbered by element in the order of the structure's list, and are given only where an element's atoms differ by 0.05 e or more.", "A Bader charge is not an oxidation state: in a salt it's usually smaller, and in an alloy it also counts how the atoms share the space.", "Our own script averages the atoms' charges, and gives any maximum of the density on a bond between two like atoms of a non-metal or metalloid to those atoms.", "Electrons between the atoms, as in an electride, count as an atom's unless the density has a maximum there.", "The values leave out spin–orbit coupling."], "caution": "The crystal's structure or ground state is in some doubt; see the notes after the results.", "values": {"mean_charges_e": {"Nb": 1.76, "Rh": 0.29, "Pt": -0.15}, "charges_of_unlike_sites_e": {"Pt1": -0.02, "Pt2": -0.12, "Pt3": -0.04, "Pt4": -0.25, "Pt5": -0.17}, "mean_basin_volumes_Å3": {"Nb": 11.2, "Rh": 13.3, "Pt": 15.7}}, "structure": {"cell": {"a": 5.571, "c": 7.884}, "sites": [["Nb", "1a", 0, 0, 0], ["Rh", "1c", 0.5, 0.5, 0], ["Pt", "1b", 0, 0, 0.5], ["Pt", "1d", 0.5, 0.5, 0.5], ["Pt", "2e", 0, 0.5, 0.5], ["Pt", "2f", 0, 0.5, 0], ["Pt", "8r", 0.2494, 0.2494, 0.2438]], "relaxed_in": "r²SCAN", "starting_structure": "a calculated one from the Alexandria database"}, "ground_state": {"method": "r²SCAN", "program": "our DFT code", "energy_above_hull_meV_per_atom": 34, "magnetic_order": "ferromagnetic", "kind_of_order_is_decided_in_this_method": false}, "notes_on_the_results": {"notes": ["The remaining notes are on the crystal's structure and ground state.", "The magnetic order is undecided, since the lowest states are too close to rank with confidence. DFT often gives a metal weak moments that the real one lacks, so this one's may not be real.", "The moments vanish in a run with spin–orbit coupling, so the magnetic order that is given may exist only without it."]}, "run_times": {"this_property": ["Our DFT code, r²SCAN single point with Bader charges (16 atoms, 864 k-points, spin-polarised): 3.4 min on 16 vCPUs (Intel Xeon)."]}}